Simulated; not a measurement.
{"formula": "Na6VBr8", "space_group": "Fm-3m", "property": "Bader charges", "method": {"name": "r²SCAN+U+rVV10 (U = 1 eV on V), with Bader's analysis of the density", "program": "our DFT code", "known_error": "In our tests on over 100 crystals, our DFT code's and VASP's mean charges of an element differed by 0.01 e in the median, and by about 0.3 e at most, in perchlorates, where our DFT code's match a calculation with all the electrons."}, "notes": ["Sites are numbered by element in the order of the structure's list, and are given only where an element's atoms differ by 0.05 e or more.", "A Bader charge is not an oxidation state: in a salt it's usually smaller, and in an alloy it also counts how the atoms share the space.", "Our own script averages the atoms' charges, and gives any maximum of the density on a bond between two like atoms of a non-metal or metalloid to those atoms.", "The remaining notes are on the crystal's structure and ground state.", "In our tests on five chlorides and bromides, the gap in r²SCAN with a U was up to 1.5 eV too narrow.", "r²SCAN+U+rVV10 can choose the wrong magnetic order, or give one to a crystal that really has none."], "caution": "The crystal's structure or ground state is in some doubt; see the notes after the results.", "structure": {"cell": {"a": 11.692}, "sites": [["Na", "24d", 0, 0.25, 0.25], ["V", "4a", 0, 0, 0], ["Br", "8c", 0.25, 0.25, 0.25], ["Br", "24e", 0.2301, 0, 0]], "relaxed_in": "r²SCAN+U+rVV10 (U = 1 eV on V)", "starting_structure": "a calculated one, made by putting other elements into a structure from the Materials Project or the Crystallography Open Database and relaxing it with the learned potential PET-OMat"}, "values": {"mean_charges_e": {"Na": 0.87, "V": 1.36, "Br": -0.82}, "charges_of_unlike_sites_e": {"Br1": -0.87, "Br2": -0.81}, "mean_basin_volumes_Å3": {"Na": 9.4, "V": 12.7, "Br": 40.5}}, "ground_state": {"method": "r²SCAN+U+rVV10", "program": "our DFT code", "energy_above_hull_meV_per_atom": 8, "magnetic_order": "ferromagnetic", "kind_of_order_is_decided_in_this_method": false}, "notes_on_the_results": {"notes": ["The remaining notes are on the crystal's structure and ground state.", "The magnetic order is undecided, since the lowest states are too close to rank with confidence. The spins lie 8.3 Å or more apart and hardly couple, so they would be paramagnetic at all but the lowest temperatures.", "The gap depends on the order: in r²SCAN+U+rVV10 and on the same k-points, another state, with opposed spins and no net moment, has a gap that is 0.08 eV wider."]}, "run_times": {"this_property": ["Our DFT code, r²SCAN+U+rVV10 single point with Bader charges (15 atoms, 128 k-points, spin-polarised): 32 s on 16 vCPUs (Intel Xeon)."]}}